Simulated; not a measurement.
{"formula": "VF4", "space_group": "Pbam", "property": "relaxed structure and formation energy", "method": {"name": "r²SCAN+U+rVV10 (U = 1 eV on V)", "program": "dft", "known_error": "On oxides and halides with a U in our tests, it missed measured formation enthalpies by 0.03 eV per atom and volumes by 2% on average; but in 131 F-rich crystals, r²SCAN+rVV10, mostly without a U, made every volume smaller than the measured one, by 6% on average. Its competing phases and elements may have used any of our builds. Put on one zero, their energies agreed within 0.13 meV per atom in nine of ten, but about one magnetic run in fifty ended in another state."}, "notes": ["The hull is built from a list of measured and predicted phases of these elements, in the same method. Most of those were relaxed by a learned potential and then loosely by DFT, which in a few left the potential's cell as it was.", "The energies of the metals with a U, and of O₂, F₂ and Cl₂, each have a shift that is fitted to measured formation enthalpies.", "In our tests on fluorides of Cr and Co, the method favoured the metal's higher valence by about 0.2 eV per metal atom, which bears on the energy above the hull.", "A label such as F1 counts that element's sites, in the structure's order.", "The formation energy is relative to V's fitted energy and F₂'s fitted energy.", "In our tests on five chlorides and bromides, the gap in r²SCAN with a U was up to 1.5 eV too narrow. We have tested no fluoride, whose gap may be several eV too narrow.", "r²SCAN+U+rVV10 can choose the wrong magnetic order, or give one to a crystal that really has none.", "A U can give moments to a compound with one d electron that really has none, as it does the metal SrVO₃, and VO₂, whose ions really pair."], "caution": "Some of these results are doubtful; see the notes after them.", "structure": {"cell": {"a": 4.531, "b": 8.85, "c": 3.025}, "sites": [["V", "2a", 0, 0, 0], ["F", "4g", 0.2108, 0.3718, 0], ["F", "4h", 0.1759, 0.1031, 0.5]], "relaxed_in": "r²SCAN+U+rVV10 (U = 1 eV on V)", "before_relaxation": {"source": "a calculated one from the Materials Project", "space_group": "Pbam", "cell": {"a": 4.566, "b": 9.098, "c": 3.035}, "sites": [["V", "2a", 0, 0, 0], ["F", "4g", 0.2435, 0.358, 0], ["F", "4h", 0.1996, 0.0885, 0.5]]}}, "values": {"formation_energy_eV_per_atom": -2.932, "energy_above_hull_meV_per_atom": 50, "band_gap_eV": 2.17, "gap_is_direct": false, "least_direct_gap_eV": 2.21, "density_g_per_cm3": 3.48, "volume_Å3_per_atom": 12.13, "magnetic_order": "ferromagnetic", "kind_of_order_is_decided_in_this_method": false, "net_moment_μB_per_formula_unit": 1.0, "dimensions_of_bonding": 1, "is_polar": false, "nearest_neighbours_Å": {"V–F": 1.73}, "neighbours": {"V": "6 F (2 at 1.73 and 4 at 1.94 Å) [VF₆ octahedron, uneven bonds, angles 77 to 103°]", "F1": "1 V at 1.73 Å", "F2": "2 V at 1.94 Å (103° apart)"}, "shortest_distances_of_other_pairs_Å": {"V–V": 3.02}, "lowest_mixture_of_other_formulas": [{"formula": "V2F7", "space_group": "Imma", "share_of_atoms": 0.6, "formation_energy_eV_per_atom": -3.058, "structure_is_from": "the Materials Project"}, {"formula": "VF5", "space_group": "Pnma", "share_of_atoms": 0.4, "formation_energy_eV_per_atom": -2.775, "structure_is_from": "the Materials Project"}], "energy_above_that_mixture_meV_per_atom": 13}, "measured": ["Measured on VF4 (P21/m): density 3.15 g/cm³.", "Measured on VF4 (hexagonal): density 3150 kg/m³.", "Measured on VF4 (P21/c): formation enthalpy -335.4 kcal/mol (298 K).", "Measured on VF4 (hexagonal): formation enthalpy -1421 kJ/mol, or -2.946 eV/atom.", "Measured on VF4 (hexagonal): formation enthalpy -1403.3 kJ/mol (298 K).", "Measured on VF4 (P21/c): volume 12.83 Å³/atom (diffraction)."], "notes_on_the_results": {"notes": ["DFT reaches this structure both by itself and after a learned potential has taken the relaxation's first steps. No distortion of lower symmetry was looked for, except any that an order of spins or orbitals brings, so the crystal may be unstable against one.", "Through its 6 F, V shares edges with 2 V.", "The strongest bonds, judged by their lengths, form chains, and the shortest contact between those is F–F at 2.82 Å.", "The crystal lies 50 meV per atom above another structure of this formula, a measured one (COD 1539645) in space group P2_1/c. That structure has a formation energy of −2.982 eV per atom and 12.0 Å³ per atom, and is listed with 10 atoms in its primitive cell. On its own mesh of k-points, that structure's gap is 2.1 eV in r²SCAN+U+rVV10 (a full calculation may find another magnetic order, and a gap that differs by about 1 eV).", "The magnetic order is undecided, since the lowest states are too close to rank with confidence.", "Occupations of the d shells' natural orbitals, out of 1 for each spin, with U = 1 eV on V: V, majority 0.99, 0.33, 0.23, 0.22 × 2 and minority 0.29, 0.22, 0.19, 0.18, 0.08.", "The electrons with a U may settle in several states, and this is the lowest that a search found in this cell.", "The band gap is indirect, from a point near k = (0.45, 0.06, 0.18) to a point near k = (0.43, 0, 0.5). Both edges of the gap belong to the majority spin. The least direct gap within one spin lies at a point near k = (0.4, 0.06, 0.18). Here k is in the reciprocal axes of the conventional cell."]}, "run_times": {"relaxation_and_ground_state": ["The learned potential PET-OMat, first guess at the structure, which DFT may not use (10 atoms): 19 s on 4 vCPUs (AMD EPYC).", "r²SCAN+U+rVV10 single point, 19 runs: from 6 s (10 atoms, 96 k-points, spin-polarised, light settings) to 24 s (20 atoms, 36 k-points, spin-polarised, light settings) on 4 vCPUs (Intel Xeon), summing to 4.4 min.", "r²SCAN+U+rVV10 single point, 2 runs (40 atoms, spin-polarised, light settings): 17 s (3×3×3 k-mesh) and 17 s (24 k-points) on 16 vCPUs (Intel Xeon).", "r²SCAN+U+rVV10 search for the lowest filling of the orbitals, 3 runs (10 atoms, 30 k-points, spin-polarised, light settings): 6 to 12 s each on 4 vCPUs, summing to 25 s.", "r²SCAN+U+rVV10 relaxation, 7 runs (spin-polarised): from 6 s (10 atoms, 60 k-points, 6 steps) to 14 s (10 atoms, 336 k-points, 2 steps) on 16 vCPUs, summing to 60 s.", "r²SCAN+U+rVV10 single point with band energies, 2 runs (10 atoms, 336 k-points, spin-polarised): 6 s (bands at 23 k-points) and 14 s (bands at 120 k-points) on 16 vCPUs (Intel Xeon).", "Together these used 51 vCPU-minutes."]}}